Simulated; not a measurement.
{"formula": "Co2Ni2Pt", "space_group": "C2/m", "property": "optical response and colour of a metal", "method": {"name": "r²SCAN", "program": "dft", "known_error": "In our tests on 21 metals, its reflectance near 633 nm missed the measured one by 4 percentage points in the median, but by 19 to 28 in copper, TiN and AuAl₂, and in an earlier test by 38 in VN."}, "notes": ["The spectrum is that of independent particles, without local fields or spin–orbit coupling. The free electrons' damping isn't calculated, but taken as 0.1 eV. The transitions between bands are smeared by 0.1 eV, and their lifetimes, which would smooth peaks and dips, are left out.", "A reflectance is a flat surface's at normal incidence, and the colour is that of its mirror reflection in daylight. They and ε are means over polarisations. The film is free-standing and has that mean ε, and the sunlight is AM1.5G. The sphere is far smaller than the wavelength, and a value for a range is a mean over photon energy.", "These are the figures of the magnetic order that is given, and can change much with that order. The plasma energy and colour can be far off if the moments are false.", "The lowest plasmon is taken as the first energy at which ε₁ rises through zero with an ε₂ under 2, or under 5 if that zero is sharp.", "The remaining notes are on the crystal's structure and ground state.", "r²SCAN puts the magnetic metals Cr, Fe and Co too low in energy beside many of their compounds, so one that has been made can seem unstable, most of all where that element is among its competing phases.", "r²SCAN can give a metal moments that are too large, or that the real one lacks, and can choose the wrong order."], "structure": {"cell": {"a": 7.899, "b": 3.645, "c": 5.587, "beta": 133.14}, "sites": [["Co", "4i", 0.1934, 0, 0.596], ["Ni", "4i", 0.4039, 0, 0.2096], ["Pt", "2a", 0, 0, 0]], "relaxed_in": "r²SCAN", "starting_structure": "a calculated one from the Alexandria database"}, "values": {"unscreened_plasma_energy_of_free_electrons_eV": 6.07, "least_unscreened_plasma_energy_over_polarisations_eV": 5.92, "polarisation_of_plasmon_and_onset": "none, as they are those of the mean ε", "lowest_plasmon_eV": null, "interband_onset_eV": null, "reflectance_percent": {"450 nm": 65, "550 nm": 66, "633 nm": 67, "650 nm": 66}, "permittivity_at_633_nm": {"ε1": -11, "ε2": 26}, "interband_ε2": {"0.5 eV": 98, "0.75 eV": 61, "1 eV": 40, "1.25 eV": 33, "1.5 eV": 29, "2 eV": 25, "3 eV": 14, "5 eV": 5.6}, "plasmonic_quality_−ε1/ε2_at_633_nm": 0.42, "colour_CIELAB": {"L*": 85, "a*": -1, "b*": 1, "C*": 1}, "sunlight_absorbed_by_an_opaque_piece_percent": 29, "daylight_through_a_10_nm_film_percent": 17, "width_of_hyperbolic_range_eV": 0.0, "absorption_of_a_small_sphere_in_water_um2_per_um3": {"400 to 700 nm": 13, "700 to 1350 nm": 3.6}, "mean_interband_ε2_from_800_to_2500_nm": 48}, "ground_state": {"method": "r²SCAN", "program": "dft", "energy_above_hull_meV_per_atom": 37, "magnetic_order": "ferromagnetic"}, "notes_on_the_results": {"notes": ["The free electrons' plasma energy is 6.07 eV (6.2 at 15° from c, 6.1 at 58° from a and 5.9 along b). The mean ε₁ first rises through zero at 9.67 eV, but with an ε₂ of 2.6 that is too damped to count as a plasmon. With such a loss a zero counts only if its width is under a fifth of its energy, and this one's width is 7.53 eV. The mean ε has no plasmon up to 24 eV.", "The mean ε₂ of the transitions between bands is already over 1 at 0.3 eV, the lowest energy that is looked at, so no onset is given.", "At 633 nm, depending on the polarisation, the reflectance runs from 65 to 68%, a contrast of 3 points.", "The absorption of a small sphere of it in water has no strong, clear peak between 0.5 and 5 eV, but rises to 91 μm² per μm³ by 5 eV. The sphere's plasmon needs ε₁ near −3.5 and a small ε₂."]}, "run_times": {"this_property": ["r²SCAN single point with independent-particle optics (5 atoms, 1,568 k-points, 784-point k-mesh for the optics, 93 bands, k·p interpolation between the k-points, spin-polarised): 77 s on 16 vCPUs (AMD EPYC)."]}}